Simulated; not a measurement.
{"formula": "TiSbSe3", "space_group": "Pnma", "property": "band gap", "method": {"name": "HSE06, without phonons or spin–orbit coupling", "program": "dft", "known_error": "In our tests on 44 magnetic insulators of 3d metals, HSE06 missed the measured gap, mostly an edge of absorption, by 0.7 eV on average, and was usually too wide."}, "notes": ["HSE06 can hold up moments and open a false gap in a compound that is really a metal, as many with one d electron or a mixed valence are.", "HSE06 with spin–orbit coupling isn't set up here for magnets.", "Spin–orbit coupling, which is left out, may change this gap.", "The remaining notes are on the crystal's structure and ground state.", "r²SCAN+rVV10 can give a metal moments that are too large, or that the real one lacks, and can choose the wrong order."], "caution": "Some of these results are doubtful; see the notes after them.", "values": {"band_gap_eV": 0.92, "gap_type": "direct", "valence_top_at": "Γ", "conduction_bottom_at": "Γ", "least_direct_gap_eV": 0.92, "band_gap_with_spin_orbit_eV": null, "sizes_of_the_largest_moments_within_atomic_spheres_μB": {"Ti": 0.81}}, "structure": {"cell": {"a": 9.087, "b": 3.777, "c": 14.263}, "sites": [["Ti", "4c", 0.1309, 0.25, 0.0408], ["Sb", "4c", 0.032, 0.25, 0.6497], ["Se", "4c", 0.0146, 0.25, 0.8812], ["Se", "4c", 0.1748, 0.25, 0.4878], ["Se", "4c", 0.2823, 0.25, 0.2035]], "relaxed_in": "r²SCAN+rVV10", "starting_structure": "a calculated one from the Alexandria database"}, "ground_state": {"method": "r²SCAN+rVV10", "program": "dft", "energy_above_hull_meV_per_atom": 45, "band_gap_eV": 0.0, "band_gap_with_spin_orbit_eV": 0.0, "magnetic_order": "ferromagnetic", "kind_of_order_is_decided_in_this_method": false}, "notes_on_the_results": {"notes": ["Both edges belong to the majority spin.", "HSE06's state is the lower of two that were found with the d or f orbitals filled differently, by 2 meV per atom.", "The structure was relaxed as a metal's, since r²SCAN+rVV10 leaves it no gap.", "The remaining notes are on the crystal's structure and ground state.", "The magnetic order is undecided, since the lowest states are too close to rank with confidence.", "The ground state's bands, in r²SCAN+rVV10, touch or overlap only slightly, and that functional can close a real gap."]}, "run_times": {"this_property": ["HSE06 single point with band energies, 3 runs (20 atoms, 32 k-points, bands at 6 k-points, spin-polarised): 2.0 to 3.1 min each on 32 vCPUs (AMD EPYC), summing to 7.8 min.", "PBEsol+U single point, 2 runs (20 atoms, 6 k-points, spin-polarised): 11 to 16 s each on 4 vCPUs (AMD EPYC).", "PBEsol+U search for the lowest filling of the orbitals (20 atoms, 6 k-points, spin-polarised, light settings): 7.3 min on 4 vCPUs (AMD EPYC).", "Together these used 4.7 vCPU-hours."]}}